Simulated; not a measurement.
{"fragment": "Si2H6", "formula": "Si2H6", "covered_by": "N(CH3)2*, 5 in the cell, or 4.5 a nm²", "face": "Mo(110)", "about": "Part of a network of reactions for the thermal atomic layer deposition of Mo on itself. The slab was cut from the crystal at rev-vdW-DF2's lattice (a = 3.149 Å), and is 6.7 Å thick, with its lowest 50% of atoms held. In rev-vdW-DF2's tests of this slab with Cl, CO and an adatom, a finer k-mesh than the energies' moved an energy of adsorption by up to 0.03 eV (1.5%), a wider cell (where the site was the same) by 0.02 eV (0.8%), and more held layers by 0.02 eV (0.9%), where the percentages are of those energies' mean size. ", "method": "Plane-wave PAW DFT in our DFT code. rev-vdW-DF2 made the structures and vibrations, from starts that learned potentials proposed, and r²SCAN+rVV10, optB88-vdW and RPBE are single points on those structures. optB88-vdW is close kin to rev-vdW-DF2, so their agreement shows little. RPBE has no dispersion, so it binds large fragments too weakly, to the slab and to each other. A star marks what is adsorbed. Energies are electronic, with no zero-point energy unless they say so. PET-MAD ran with D3 dispersion. The slab is Mo64, with its lowest 32 atoms held, in a cell of 1.12 nm² by 27.5 Å, with a dipole correction. Its k-mesh is 2×2 shifted for structures and 3×3 for energies, which are extrapolated from a Gaussian smearing of 0.2 eV. Each energy had a search for lower electronic states. rev-vdW-DF2's also tested for a magnet, and the other methods have spin only where it found one. In a bond or a structure the slab's atoms are marked (s) and the layer's (l), and z is from the slab's highest atom under the layer alone. Atoms count as bonded within 1.22 times the sum of their covalent radii plus 0.1 Å, and hollows of different stacking aren't told apart. Wavenumbers are with the slab held still, so by the reduced mass the stretch of a bond to one of its atoms is too low, by up to about half where that atom is much the lighter. The layer is held still too, so the stretch of a heavy atom's bond to one of its light atoms can be several times too low. The layer's copies are spectators, and whatever the equation names is added to them. Every structure has that same count, which stay whole on the slab but are arranged anew, and its energy is taken against the layer alone, as its own search arranged it, which needn't be the lowest way. What is added can squeeze the spectators into the rest of a small cell, which can cost more than on a wide face at this coverage. Only a metal atom that is added, bare or in a complex, may bond to spectators, and not if one of its ligands is their like. Any other bond to one counts as another species, and so as another step. Whether such a layer would form, or last at a process's temperature, isn't tested here.", "the_layer_alone_in_rev-vdW-DF2": {"copies_by_their_bonds": {"N to 2 Mo": 3, "H to 1 Mo; N to 2 Mo": 2}}, "known_errors": ["Against 9 binding energies of H, O and small molecules on Ru, Rh and Ir, derived from measurements, the mean absolute error was 0.33 eV (29% of the mean size) in rev-vdW-DF2, 0.49 (43%) in r²SCAN+rVV10, 0.33 (29%) in optB88-vdW and 0.29 (25%) in RPBE. In rev-vdW-DF2, all of them were too strong. RPBE's error is mostly that of NH₃ and two alkanes, which it binds too weakly or not at all. In rev-vdW-DF2, 7 differences between them of over 0.2 eV (0.61 on average) were 25% off, and 100% had the right sign. So rev-vdW-DF2 missed our pass mark (0.2 eV and 25%, with differences under 50% off and 85% right in sign). Trends between faces are barely tested. No measured case had a halogen, a precursor or a large ligand, or was on Mo or a compound.", "That check is of clean faces. Among spectators only two values were checked, water's binding among O on Ru and CO's barrier to burning among O on Rh (with 0.44 of a layer, against the measured 0.5), and the mean absolute error was 0.18 eV (20% of the mean size) in rev-vdW-DF2, 0.33 (37%) in r²SCAN+rVV10, 0.18 (21%) in optB88-vdW and 0.27 (30%) in RPBE. These are too few for a pass.", "A lower arrangement may exist. A fragment that is no step's reactant has seldom had such a start.", "Of 161 random states and tops on covered faces, a search twice as long from another seed found one lower by over 0.1 eV for 29 (18%), by 1.12 eV at most, and only a higher one for 25. It found one for 1 of the 2 that had none.", "In 14 random cases with no spin in the narrower cells, VASP's r²SCAN+rVV10 gave the saddles' heights over their two ends within 0.008 eV of this program's on average (1.0% of their mean size), and 0.04 eV at worst."], "search": "The learned potential PET-MAD relaxed 56 starts, and then 32 changes to the lowest. The starts brought the free molecule down onto the layer or into a hole in it, so a lower form may lie behind a barrier. Some were set aside, as it broke up (22 starts). Another learned potential relaxed the lowest again. DFT relaxed 5 of the proposed structures.", "reaction": "Si2H6(g) → Si2H6*", "its_energy_eV": {"covered": {"rev-vdW-DF2": -0.32, "r²SCAN+rVV10": -0.34, "optB88-vdW": -0.44, "RPBE": 0.23, "range": "0.67 eV, 202% of their mean size (0.12 eV without RPBE)", "signs": "differ, but only by RPBE's"}}, "in_rev-vdW-DF2": {"bonded": "it lies clear of the slab", "bonds_to_the_slab_Å": "none, and the nearest contact is 4.26 Å", "own_bonds_Å": {"Si1–H2": 1.5, "Si1–H3": 1.49, "Si1–H4": 1.5, "Si1–Si5": 2.35, "Si5–H6": 1.49, "Si5–H7": 1.5, "Si5–H8": 1.5}, "bader_charge_e": -0.0, "bader_charges_e": {"Si1": 1.94, "H2": -0.65, "H3": -0.64, "H4": -0.65, "Si5": 1.93, "H6": -0.65, "H7": -0.65, "H8": -0.65}, "work_function_eV": {"the_layer_alone": 3.07, "with_it": 3.11}, "wavenumbers_cm-1": "31 39 47 58 86 133 188 363 382 417 607 615 808 884 908 913 923 926 2136 2143 2147 2151 2156 2161", "to_the_nearest_spectators_Å": ["H3–H(l) 2.32", "H3–H(l) 2.87", "Si5–H(l) 3.25"], "structure_Å": "Si1 0.00 0.00 5.11; H2 1.19 0.49 5.87; H3 0.25 0.21 3.65; H4 -0.15 -1.47 5.36; Si5 -1.93 1.14 5.81; H6 -2.22 0.82 7.24; H7 -3.11 0.76 4.98; H8 -1.73 2.62 5.70; H(l) 2.47 0.55 3.07; H(l) 1.40 2.30 2.05; H(l) -0.79 2.47 3.07"}, "notes": ["On the clean face it relaxed to SiH3SiH2* + H*."], "doubts": ["Some of these results are doubtful; see the notes after them."], "notes_on_the_results": {"doubts": ["On PET-MAD 22 of 56 starts of Si2H6* broke up, so it may split where it reaches the slab, as most of those starts put it in a ready hole in the layer. Its state is only the lowest that stayed whole."]}, "run_times": ["a search for a fragment's layers with the learned potential PET-MAD (136 atoms): 2,316 s on 16 vCPUs (AMD EPYC).", "anneals by molecular dynamics, and relaxations with a learned potential, and not DFT (109 atoms): 113 s on one shared H100.", "relaxations with a learned potential, and not DFT, 2 runs (109 to 117 atoms): 2 s each on one shared H100.", "rev-vdW-DF2 relaxation of a slab in our DFT code, 9 runs (109 to 117 atoms): 74 to 404 s each on 16 vCPUs (AMD EPYC).", "rev-vdW-DF2 single point on a slab in our DFT code, with a search for lower electronic states, 4 runs (109 to 117 atoms): 34 to 569 s each on 16 vCPUs (AMD EPYC).", "a search for a fragment's poses with the learned potential PET-MAD (72 atoms): 119 s on 16 vCPUs (AMD EPYC).", "a search for a fragment's poses among spectators with the learned potential PET-MAD (117 atoms): 558 s on 16 vCPUs (AMD EPYC).", "r²SCAN+rVV10 single point on a slab in our DFT code, with a search for lower electronic states, 2 runs (109 to 117 atoms): 282 to 305 s each on 16 vCPUs (AMD EPYC).", "optB88-vdW single point on a slab in our DFT code, with a search for lower electronic states, 2 runs (109 to 117 atoms): 78 to 96 s each on 16 vCPUs (AMD EPYC).", "RPBE single point on a slab in our DFT code, with a search for lower electronic states, 2 runs (109 to 117 atoms): 74 to 77 s each on 16 vCPUs (AMD EPYC).", "rev-vdW-DF2 force constants of an adsorbate by finite differences in our DFT code, 2 runs (117 atoms): 493 to 575 s each on 16 vCPUs (AMD EPYC)."]}